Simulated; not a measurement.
{"formula": "Sb2Se3", "space_group": "Pnma", "property": "point defect", "of": {"defect": "Co on Sb's site", "site": ["Sb", "4c", 0.3552, 0.25, 0.9615]}, "method": {"name": "r²SCAN+rVV10 supercell at one k-point, searched from several starting structures in PBEsol, corrected for its size, and set against HSE06's band edges, with the energies of the states that are stable or nearly so from a larger supercell of 120 atoms", "program": "VASP 6.6.1, with our DFT code for the band edges and the permittivity, and pydefect 0.10.1 for the correction", "known_error": "Twenty-nine levels of Ti to Cu, nearly all in tetrahedral semiconductors, were 0.2 eV from measured ones on average, but both in gaps of over 3.5 eV were 0.8 too high; formation energies were 0.5 eV off for Schottky and Frenkel pairs, nearly all in halides, and a like calculation of neutral oxygen vacancies was 0.8 eV off; those tests had no larger supercell."}, "notes": ["The remaining notes are on the crystal's structure and ground state.", "Without spin–orbit coupling, a narrow gap in r²SCAN+rVV10 of a compound of Sb, Te, Hg or Tl can be too wide as well as too narrow."], "values": {"host_band_gap_eV": 1.41, "stable_charges": [1, 0, -1, -2, -3], "transition_levels": [{"charges": "+1/0", "above_valence_band_eV": 0.11, "below_conduction_band_eV": 1.29}, {"charges": "0/-1", "above_valence_band_eV": 0.46, "below_conduction_band_eV": 0.95}, {"charges": "-1/-2", "above_valence_band_eV": 1.35, "below_conduction_band_eV": 0.06}, {"charges": "-2/-3", "above_valence_band_eV": 1.4, "below_conduction_band_eV": 0.01}], "formation_energy_with_fermi_level_at_valence_band_top_eV": {"+2": 1.12, "+1": 1.09, "0": 1.21, "-1": 1.67, "-2": 3.02, "-3": 4.42, "-4": 6.0}, "formation_energy_with_fermi_level_in_mid_gap_eV": 0.97, "growth_for_these_energies": {"favours_the_defect": "most", "chemical_potentials_from_elements_at_0_K_eV": {"Co": -0.42, "Sb": -0.22}, "in_equilibrium_with": ["solid CoSe₂ from the Materials Project", "solid CoSbSe (structure by analogy)"]}, "unpaired_electrons": {"+1": 3, "0": 0, "-1": 3, "-2": 2, "-3": 1}}, "structure": {"cell": {"a": 12.011, "b": 3.989, "c": 11.603}, "sites": [["Sb", "4c", 0.0302, 0.25, 0.1709], ["Sb", "4c", 0.3552, 0.25, 0.9615], ["Se", "4c", 0.0531, 0.25, 0.6287], ["Se", "4c", 0.2104, 0.25, 0.306], ["Se", "4c", 0.3721, 0.25, 0.5542]], "relaxed_in": "r²SCAN+rVV10", "starting_structure": "a measured one from the Crystallography Open Database"}, "ground_state": {"method": "r²SCAN+rVV10", "program": "our DFT code", "energy_above_hull_meV_per_atom": 0, "magnetic_order": "none"}, "notes_on_the_results": {"notes": ["Charges from +2 to −4 were calculated, in a supercell of 60 atoms whose images lie 11.6 Å apart. There, at one mean-value k-point, away from Γ, VASP relaxed 132 defect structures with PBEsol, and then, with r²SCAN+rVV10, the best at each charge that the defect held. A relaxation stops, often at its first step in the second functional, once it is predicted to gain under 4 meV more in the first or 8 meV in the second, and that gain is counted. One that runs out of steps may have up to 50 meV left. The size correction (after Kumagai and Oba) uses a static permittivity of 13 to 111 by axis. Each of two sites of Sb had its own search through the charges. The numbers here are for the site Sb2, on which the defect costs least in r²SCAN+rVV10, to within 0.1 eV, in mid-gap.", "Aligned by the mean electrostatic potential, HSE06's valence-band top lies 0.17 eV below r²SCAN+rVV10's, and its conduction-band bottom 0.15 eV above r²SCAN+rVV10's, whose gap is 1.08 eV with the supercell's settings. These values leave out spin–orbit coupling, which narrows the ground state's gap by 0.08 eV. Unless it is said below, a deep level stays put while those edges move, so its depth changes by that edge's shift.", "With r²SCAN+rVV10, VASP also relaxed the states that are stable or nearly so in a larger supercell, of 120 atoms whose images lie 16.7 Å apart, and corrected them likewise. That changed their energies by −0.11 eV at +2, −0.13 eV at +1, −0.10 eV at 0, +0.01 eV at −1, +0.07 eV at −2, +0.01 eV at −3 and +0.06 eV at −4. The results include those changes, while the structures and any other state's energy are the first cell's. Counting from the valence-band top, the first cell alone gave (+1/0) at 0.08 eV; (0/−1) at 0.35 eV; (−1/−2) at 1.29 eV. A still larger cell might move (0/−1) by up to as much again, either way.", "At a charge of 0, it has 5 Se at 2.30 to 2.43 Å, where Sb had 5 Se at 2.60 to 2.99 Å, and lies 0.4 Å off the site. At a charge of −1, with three unpaired electrons and 89% of the atoms' spin on one Co, it has 5 Se at 2.44 to 2.68 Å, where Sb had 5 Se at 2.60 to 2.99 Å, and lies 0.5 Å off the site. At a charge of +1, with three unpaired electrons and 69% of the atoms' spin on one Co, it has 5 Se at 2.33 to 2.49 Å, where Sb had 5 Se at 2.60 to 2.99 Å, and lies 0.7 Å off the site. At a charge of −2, with two unpaired electrons and 94% of the atoms' spin on one Co, it has 5 Se at 2.54 to 2.62 Å, where Sb had 5 Se at 2.60 to 2.99 Å, and lies 0.3 Å off the site. At a charge of −3, with one unpaired electron and 82% of the atoms' spin on one Co, it has 3 Se at 2.27 to 2.44 Å and 2 Sb at 2.63 to 2.66 Å, where Sb had 5 Se at 2.60 to 2.99 Å (of which 2 Se are now 3.81 to 3.86 Å away), and lies 1.4 Å off the site.", "Where Co has a partly filled d or f shell, its levels are less sure, since r²SCAN misplaces such a shell. That near the conduction-band bottom, and at so high a charge, (−1/−2) and (−2/−3) may not lie in the gap at all, given the error of the correction for the cell's size.", "The levels on the other site are only for information, and are from r²SCAN+rVV10's energies in the first supercell, counted from HSE06's valence-band top. On Sb1 it costs 0.14 eV more in mid-gap, and has (+3/+2) at 0.06 eV; (+2/−1) at 0.31 eV; (−1/−2) at 1.00 eV; (−2/−3) at 1.09 eV, though that isn't settled. On Sb1 the levels aren't settled, since the search for a trapped hole found only one that is spread over many atoms, whose depth this method can't give. So a lower state on another site may have been missed.", "At a charge of +2 and −4, where it isn't stable, the last carriers may be the band's own, which only so small a cell holds near the defect. The level (+1/0) lies inside r²SCAN's own valence band, and would leave the gap if it moved with that edge to HSE06's. The level (−1/−2) lies inside r²SCAN's own conduction band, and would leave the gap if it moved with that edge to HSE06's. The level (−2/−3) lies inside r²SCAN's own conduction band, and would leave the gap if it moved with that edge to HSE06's. The level (+1/0) lies so near the valence-band top that the charge +1 may not be stable. The charge −2 is stable by only 0.02 eV, which is within this method's error, so it may not be stable at all. An electron that might trap itself beside it wasn't sought. Only the nearest neighbours are listed, so longer bonds may be left out. An element's sites are numbered in the order in which the structure lists them."]}, "run_times": {"this_property": ["Our DFT code, r²SCAN single point (20 atoms, 20 k-points): 16 s on 4 vCPUs (AMD EPYC).", "Our DFT code, r²SCAN single point (20 atoms, 84 k-points): 13 s on 16 vCPUs (AMD EPYC).", "Our DFT code, r²SCAN single point with band energies, 3 runs (20 atoms, 20 k-points): from 10 s (bands at 41 k-points) to 18 s (bands at 59 k-points) on 16 vCPUs (AMD EPYC), summing to 44 s.", "Our DFT code, r²SCAN single point with band energies (20 atoms, 32 k-points, bands at 4 k-points): 24 s on 4 vCPUs (AMD EPYC).", "Our DFT code, HSE06 single point with band energies (20 atoms, 32 k-points, bands at 4 k-points): 4.3 min on 32 vCPUs (AMD EPYC).", "Our DFT code, r²SCAN DFPT Γ-point phonons, permittivity and Born charges with their ground state (20 atoms, 40 k-points, 240-point k-mesh for the density and further k-points of its own for the field's response): 8.1 min on 16 vCPUs (AMD EPYC).", "Our DFT code, r²SCAN DFPT Γ-point phonons with their ground state (20 atoms, 162 k-points): 3.9 min on 16 vCPUs (AMD EPYC).", "pydefect, finite-size charge corrections, 168 runs: 2 to 8 s each on 4 vCPUs, summing to 7.9 min.", "Its runs, timed or not, include those on the perfect crystal, and any on an element, but not those behind its hull of competing phases."]}}